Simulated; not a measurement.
{"formula": "(NH4)2Pd(C2O4)2·2H2O", "space_group": "P2_1/c", "property": "effective masses", "method": {"name": "r²SCAN+rVV10 without spin–orbit coupling or phonons, as the bare bands' conductivity masses, averaged over each edge's carriers at 300 K", "program": "The DFT code and BoltzTraP2 26.3.1"}, "notes": ["A carrier's mass is the harmonic mean over directions.", "The distance to the next band is the least at one k-point, among the states within 0.1 eV of the edge.", "A density-of-states mass gives the effective density of states at 300 K, and can lie under the conductivity mass where a band isn't parabolic.", "Values are capped at 50 mₑ. A heavier mass is only rough, and the interpolation's noise can make it far too light.", "Coordinates of k are in the reciprocal axes of the conventional cell.", "The remaining notes are on the crystal's structure and ground state.", "In a crystal of molecules, the gap in r²SCAN+rVV10 was typically 35 to 45% narrower than by G₀W₀ in our tests."], "caution": "Some of these results are doubtful; see the notes after them.", "structure": {"cell": {"a": 6.561, "b": 13.879, "c": 6.019, "beta": 107.75}, "sites": [["N", "4e", 0.4286, 0.1502, 0.0203], ["H", "4e", -0.0189, 0.2641, 0.4865], ["H", "4e", 0.1127, 0.1742, 0.4672], ["H", "4e", 0.3009, 0.1885, 0.0443], ["H", "4e", 0.3801, 0.11, 0.8701], ["H", "4e", 0.4604, 0.7009, 0.4889], ["H", "4e", 0.5028, 0.6061, 0.3398], ["Pd", "2a", 0, 0, 0], ["C", "4e", 0.2502, 0.5094, 0.962], ["C", "4e", 0.2672, 0.6091, 0.8559], ["O", "4e", 0.1048, 0.2264, 0.5722], ["O", "4e", 0.1322, 0.0531, 0.3228], ["O", "4e", 0.1704, 0.6176, 0.6352], ["O", "4e", 0.3488, 0.006, 0.6681], ["O", "4e", 0.3708, 0.6726, 0.9813]], "relaxed_in": "r²SCAN+rVV10", "starting_structure": "a measured one from the Crystallography Open Database"}, "values": {"electron_mass_mₑ": "over 50", "electron_masses_by_direction_mₑ": {"at 16° from [101]": "over 50", "along b": "over 50", "at 11° from [10−1]": "over 50"}, "electron_density_of_states_mass_mₑ": 35, "effective_density_of_conduction_states_at_300_K_per_cm3": 5.1e+21, "conduction_bottom_at": "zone-boundary point k = (0.5, 0, 0)", "distance_to_the_next_conduction_band_eV": 0.0, "hole_mass_mₑ": 13, "hole_masses_by_direction_mₑ": {"along c": 5.7, "along b": 20, "normal to the bc plane": "over 50"}, "hole_density_of_states_mass_mₑ": 13, "effective_density_of_valence_states_at_300_K_per_cm3": 1.1e+21, "valence_top_at": "zone-boundary point k = (0.5, 0, 0)", "distance_to_the_next_valence_band_eV": 0.0}, "ground_state": {"method": "r²SCAN+rVV10", "program": "dft", "energy_above_hull_meV_per_atom": 79, "magnetic_order": "none"}, "notes_on_the_results": {"notes": ["Electrons, whose edge lies at the zone-boundary point k = (0.5, 0, 0): 140 mₑ at 16° from [101], 650 along b and 1800 at 11° from [10−1], with a harmonic mean of 320. Their density-of-states mass, with all bands and valleys, is 34.6 mₑ. At the edge's own wavevector, the next band lies 0.01 eV higher. Among the states within 0.1 eV of the edge, that vertical distance falls to zero.", "Holes, whose edge lies at the zone-boundary point k = (0.5, 0, 0): 5.72 mₑ along c, 19.9 along b and 66 normal to the bc plane, with a harmonic mean of 12.5. Their density-of-states mass, with all bands and valleys, is 12.7 mₑ. At the edge's own wavevector, the next band lies 0.07 eV lower. Among the states within 0.1 eV of the edge, that vertical distance falls to zero.", "With spin–orbit coupling the valence top is at Γ, so the holes' masses may differ from these.", "The remaining notes are on the crystal's structure and ground state.", "Its volume ends 7% smaller than in the measured structure from which it began. The calculation leaves out thermal and zero-point expansion."], "on_the_method": {"known_error": "We have no test on crystals of molecules or on bands as narrow as its electrons' and holes', whose masses depend strongly on the functional, and whose real carriers often hop as small polarons."}}, "run_times": {"this_property": ["r²SCAN+rVV10 single point with band energies, 5 runs (58 atoms, 18 k-points): from 10 s (bands at 2 k-points) to 4.2 min (bands at 320 k-points) on 16 vCPUs, summing to 8.8 min.", "BoltzTraP2, band interpolation and Boltzmann transport (58 atoms, 10 bands, 127 irreducible k-points): 3 s on 4 vCPUs (Intel Xeon).", "Together these used 2.4 vCPU-hours."]}}